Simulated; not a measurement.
{"formula": "LuCo3", "space_group": "R-3m", "property": "magnetic ground state among collinear orders", "method": {"name": "r²SCAN", "program": "dft", "known_error": "On metals of V to Ni other than oxides and halides in our tests, it told rightly whether a magnet has a net moment or is an antiferromagnet in 82 of 96, made strong magnets' net moments 14% too large on average, and gave moments to 13 of 22 that have no magnetic order. Its competing phases and elements may have used one too. Put on one zero, their energies agreed within 0.13 meV per atom in nine of ten, but about one magnetic run in fifty ended in another state."}, "notes": ["The moments are spins alone, and a site's is that within a sphere whose radius is about 0.4 of its atom's shortest bond.", "A label such as Lu1 counts that element's sites, in the structure's order.", "Moments that are too large can reverse the polarisation's sign, as they do in iron.", "r²SCAN puts the magnetic metals Cr, Fe and Co too low in energy beside many of their compounds, so one that has been made can seem unstable, most of all where that element is among its competing phases.", "In our tests r²SCAN made most magnetic metals' net moments too large, a few by over half. A weak moment can be several times too large, and even a large one may not be real."], "caution": "Some of these results are doubtful; see the notes after them.", "structure": {"cell": {"a": 4.969, "c": 23.593}, "sites": [["Lu", "3a", 0, 0, 0], ["Lu", "6c", 0, 0, 0.1416], ["Co", "3b", 0, 0, 0.5], ["Co", "6c", 0, 0, 0.3307], ["Co", "18h", 0.1678, 0.8322, 0.251]], "relaxed_in": "r²SCAN", "starting_structure": "a calculated one from the Materials Project"}, "values": {"magnetic_order": "ferromagnetic", "kind_of_order_is_decided_in_this_method": true, "net_moment_μB_per_formula_unit": 4.24, "magnetisation_T": 0.88, "site_moments_μB": {"Lu1": -0.21, "Lu2": -0.25, "Co1": 1.78, "Co2": 1.85, "Co3": 1.68}, "spin_polarisation_at_fermi_level_percent": -63, "list_of_orders": [{"order": "parallel spins", "energy_meV_per_magnetic_atom": 0}, {"order": "spins opposed in none of the Co2–Co3 pairs at 2.37 Å, none of the Co1–Co3 pairs at 2.45 Å, all of the Co2–Co3 pairs at 2.46 Å and all of the Co1–Co2 pairs at 3.99 Å", "energy_meV_per_magnetic_atom": 78}, {"order": "spins opposed in 1/3 of the Co2–Co3 pairs at 2.37 Å, none of the Co1–Co3 pairs at 2.45 Å, none of the Co2–Co3 pairs at 2.46 Å and none of the Co1–Co2 pairs at 3.99 Å", "energy_meV_per_magnetic_atom": 91}, {"order": "spins opposed in all of the Co2–Co3 pairs at 2.37 Å, none of the Co1–Co3 pairs at 2.45 Å, none of the Co2–Co3 pairs at 2.46 Å and none of the Co1–Co2 pairs at 3.99 Å", "energy_meV_per_magnetic_atom": 129}]}, "measured": ["The measured magnetic order is ferromagnetic (quoted by Neznakhin et al., Physical Review B, 2020).", "A real order can be non-collinear, or repeat over a longer distance than any of the few arrangements that are calculated."], "ground_state": {"method": "r²SCAN", "program": "dft", "energy_above_hull_meV_per_atom": 12}, "notes_on_the_results": {"notes": ["By their coarse meshes of k-points, the list's energies can be several meV off.", "The polarisation is averaged over about 0.1 eV, and is negative since it favours the minority spin.", "This is the lowest state found from 14 collinear starts. The list's distances and energies, per Co, are from rougher runs with fewer k-points, on the structure relaxed from parallel spins. With the two compared states relaxed and with the full k-points, the best other state lies 68 meV per Co higher. The list leaves out further states, from +109 up."]}}